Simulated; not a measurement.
{"formula": "PbCuTe2O7", "space_group": "Pbcm", "property": "refractive index and optical absorption", "method": {"name": "r²SCAN by independent particles, moved to HSE06's gap, without excitons, local fields, phonons or spin–orbit coupling", "program": "dft", "known_error": "We have no test on magnets, and in our tests on 54 other crystals with direct gaps over 1.2 eV, it missed the refractive index measured below the gap by 3% on average."}, "notes": ["The onsets share the error of HSE06's gap. In our tests on nine magnetic oxides of copper, HSE06's gap was always wider than the measured one, by 1.4 eV on average.", "The remaining notes are on the crystal's structure and ground state.", "r²SCAN can choose the wrong magnetic order, or give one to a crystal that really has none."], "caution": "Some of these results are doubtful; see the notes after them.", "values": {"refractive_index_at_long_wavelengths": 2.1, "electronic_permittivity": 4.4, "refractive_index_at_589_nm": 2.16, "refractive_index_at_589_nm_by_polarisation": {"along a": 2.2, "along b": 2.04, "along c": 2.23}, "birefringence_at_long_wavelengths": 0.154, "birefringence_at_589_nm": 0.198, "abbe_number": 22, "onset_of_direct_absorption_at_1_per_μm_eV": 3.55, "onset_above_band_gap_eV": 0.06, "onset_of_direct_absorption_at_10_per_μm_eV": 3.63, "direct_absorption_at_589_nm_per_μm": 0, "efficiency_of_an_ideal_solar_cell_0.5_μm_thick_by_direct_absorption_percent": 1.0}, "structure": {"cell": {"a": 7.205, "b": 15.214, "c": 5.472}, "sites": [["Pb", "4d", 0.2199, 0.0354, 0.25], ["Cu", "4d", 0.2562, 0.6121, 0.25], ["Te", "4d", -0.0009, 0.8283, 0.25], ["Te", "4d", 0.4935, 0.3256, 0.25], ["O", "4c", 0.1088, 0.25, 0], ["O", "4d", 0.2386, 0.3878, 0.25], ["O", "4d", 0.2316, 0.7697, 0.25], ["O", "8e", 0.0716, 0.589, 0.502], ["O", "8e", 0.4474, 0.5986, 0.0056]], "relaxed_in": "r²SCAN", "starting_structure": "a measured one from the Crystallography Open Database"}, "ground_state": {"method": "r²SCAN", "program": "dft", "energy_above_hull_meV_per_atom": 0, "magnetic_order": "antiferromagnetic"}, "notes_on_the_results": {"notes": ["Every transition is moved up by 1.82 eV, which makes the least direct gap 3.52 eV, as in HSE06. The band gap in HSE06 is 3.49 eV, and without phonons nothing is absorbed between the two.", "The transition across r²SCAN's least direct gap is forbidden or nearly so: its Kane energy 2|p|²/m is under 0.01 eV. The first transition at that point whose mean Kane energy is 1 eV or more lies 0.12 eV higher.", "Some polarisation reaches 1 per μm at 3.53 eV, and at 3.82 eV all of them do, a spread of 0.29 eV. By axis, it is first reached at 3.67 eV along a, 3.82 eV along b and 3.53 eV along c.", "Up to 11 eV, the mean ε₂, smoothed by 0.1 eV, has peaks of 2.2 at 3.7 eV, 3.4 at 5.7 eV and 6.0 at 8.8 eV.", "The shift exceeds the gap that it corrects, so the strength of the absorption near the edge is uncertain. Where that absorption is strong, the index is uncertain too, even at long wavelengths. In a magnet one shift for all transitions is crude, and those within an ion's own shell, which colour many such crystals, are missing. If p, d or f levels of Pb and Te form a band edge, spin–orbit coupling mixes them, which can brighten a weak or forbidden transition, though not one that parity forbids, and can shrink the spread between polarisations.", "The order of its spins splits polarisations that the given structure makes alike, so the spread of the onsets is unsure, and the birefringence may owe something to that order.", "The remaining notes are on the crystal's structure and ground state.", "Without a U, the gap in r²SCAN of a compound with moments on an open d shell can be several times too narrow."]}, "run_times": {"this_property": ["HSE06 single point with band energies (88 atoms, 4 k-points, bands at 1 k-point, spin-polarised): 97 s on 32 vCPUs (AMD EPYC).", "r²SCAN single point with independent-particle optics (88 atoms, 32 k-points, 685 bands, k·p interpolation between the k-points, spin-polarised): 7.3 min on 16 vCPUs (AMD EPYC).", "r²SCAN single point with independent-particle optics (88 atoms, 32 k-points, 1 k-point for the optics, 123 empty bands, spin-polarised): 7.8 min on 16 vCPUs (AMD EPYC).", "Together these used 4.9 vCPU-hours."]}}